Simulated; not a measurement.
{"fragment": "SiH(CH3)3", "formula": "SiC3H10", "covered_by": "(CH3)3CN*, 5 in the cell, or 2.9 a nm²", "face": "Mo(110)", "about": "Part of a network of reactions for the thermal atomic layer deposition of Mo on itself. The slab was cut from the crystal at rev-vdW-DF2's lattice (a = 3.149 Å), and is 6.7 Å thick, with its lowest 50% of atoms held. In rev-vdW-DF2's tests of this slab with Cl, CO and an adatom, a finer k-mesh than the energies' moved an energy of adsorption by up to 0.03 eV (1.5%), a wider cell (where the site was the same) by 0.02 eV (0.8%), and more held layers by 0.02 eV (0.9%), where the percentages are of those energies' mean size. ", "method": "Plane-wave PAW DFT in our DFT code. rev-vdW-DF2 made the structures and vibrations, from starts that learned potentials proposed, and r²SCAN+rVV10, optB88-vdW and RPBE are single points on those structures. optB88-vdW is close kin to rev-vdW-DF2, so their agreement shows little. RPBE has no dispersion, so it binds large fragments too weakly, to the slab and to each other. A star marks what is adsorbed. Energies are electronic, with no zero-point energy unless they say so. PET-MAD ran with D3 dispersion. The slab is Mo100, with its lowest 50 atoms held, in a cell of 1.75 nm² by 27.5 Å, with a dipole correction. Its k-mesh is 2×2 shifted for structures and 3×3 for energies, which are extrapolated from a Gaussian smearing of 0.2 eV. Each energy had a search for lower electronic states. rev-vdW-DF2's also tested for a magnet, and the other methods have spin only where it found one. In a bond or a structure the slab's atoms are marked (s) and the layer's (l), and z is from the slab's highest atom under the layer alone. Atoms count as bonded within 1.22 times the sum of their covalent radii plus 0.1 Å, and hollows of different stacking aren't told apart. Wavenumbers are with the slab held still, so by the reduced mass the stretch of a bond to one of its atoms is too low, by up to about half where that atom is much the lighter. The layer is held still too, so the stretch of a heavy atom's bond to one of its light atoms can be several times too low. The layer's copies are spectators, and whatever the equation names is added to them. Every structure has that same count, which stay whole on the slab but are arranged anew, and its energy is taken against the layer alone, as its own search arranged it, which needn't be the lowest way. What is added can squeeze the spectators into the rest of a small cell, which can cost more than on a wide face at this coverage. Only a metal atom that is added, bare or in a complex, may bond to spectators, and not if one of its ligands is their like. Any other bond to one counts as another species, and so as another step. Whether such a layer would form, or last at a process's temperature, isn't tested here.", "the_layer_alone_in_rev-vdW-DF2": {"copies_by_their_bonds": {"N to 3 Mo": 5}}, "known_errors": ["Against 9 binding energies of H, O and small molecules on Ru, Rh and Ir, derived from measurements, the mean absolute error was 0.33 eV (29% of the mean size) in rev-vdW-DF2, 0.49 (43%) in r²SCAN+rVV10, 0.33 (29%) in optB88-vdW and 0.29 (25%) in RPBE. In rev-vdW-DF2, all of them were too strong. RPBE's error is mostly that of NH₃ and two alkanes, which it binds too weakly or not at all. In rev-vdW-DF2, 7 differences between them of over 0.2 eV (0.61 on average) were 25% off, and 100% had the right sign. So rev-vdW-DF2 missed our pass mark (0.2 eV and 25%, with differences under 50% off and 85% right in sign). Trends between faces are barely tested. No measured case had a halogen, a precursor or a large ligand, or was on Mo or a compound.", "That check is of clean faces. Among spectators only two values were checked, water's binding among O on Ru and CO's barrier to burning among O on Rh (with 0.44 of a layer, against the measured 0.5), and the mean absolute error was 0.18 eV (20% of the mean size) in rev-vdW-DF2, 0.33 (37%) in r²SCAN+rVV10, 0.18 (21%) in optB88-vdW and 0.27 (30%) in RPBE. These are too few for a pass.", "A lower arrangement may exist. A fragment that is no step's reactant has seldom had such a start.", "Of 161 random states and tops on covered faces, a search twice as long from another seed found one lower by over 0.1 eV for 29 (18%), by 1.12 eV at most, and only a higher one for 25. It found one for 1 of the 2 that had none.", "In 14 random cases with no spin in the narrower cells, VASP's r²SCAN+rVV10 gave the saddles' heights over their two ends within 0.008 eV of this program's on average (1.0% of their mean size), and 0.04 eV at worst."], "search": "The learned potential PET-MAD relaxed 56 starts, and then 32 changes to the lowest. The starts brought the free molecule down onto the layer or into a hole in it, or took its poses from the clean face, so a lower form may lie behind a barrier. Another learned potential relaxed the lowest again. DFT relaxed 5 of the proposed structures.", "reaction": "SiH(CH3)3(g) → SiH(CH3)3*", "its_energy_eV": {"covered": {"rev-vdW-DF2": -0.38, "r²SCAN+rVV10": -0.42, "optB88-vdW": -0.54, "RPBE": 0.43, "range": "0.97 eV, 219% of their mean size (0.16 eV without RPBE)", "signs": "differ, but only by RPBE's"}, "clean": {"rev-vdW-DF2": -0.42, "r²SCAN+rVV10": -0.55, "optB88-vdW": -0.48, "RPBE": 0.44}}, "rise_from_the_clean_face_eV": {"rev-vdW-DF2": 0.04, "r²SCAN+rVV10": 0.13, "optB88-vdW": -0.05, "RPBE": 0.0, "range": "0.18 eV, of values near zero (0.18 eV without RPBE)", "signs": "differ"}, "in_rev-vdW-DF2": {"bonded": "it lies clear of the slab", "bonded_on_the_clean_face": "no bond to the slab", "bonds_to_the_slab_Å": "none, and the nearest contact is 3.40 Å", "own_bonds_Å": {"C1–Si5": 1.88, "Si5–H6": 1.5, "Si5–C7": 1.88, "Si5–C11": 1.88}, "bader_charge_e": -0.02, "bader_charges_e": {"C1": -0.7, "Si5": 2.75, "C7": -0.72, "C11": -0.7}, "work_function_eV": {"the_layer_alone": 3.5, "with_it": 3.52}, "wavenumbers_cm-1": "21 39 47 64 78 108 160 185 200 202 230 243 603 608 612 660 691 696 823 825 844 885 892 1228 1236 1244 1397 1399 1406 1412 1416 1421 2114 2935 2937 2938 3004 3006 3008 3014 3015 3016", "to_the_nearest_spectators_Å": ["H10–H(l) 2.20", "H10–H(l) 2.33", "H9–H(l) 2.37"], "structure_Å": "C1 0.00 0.00 6.52; H2 0.15 -1.09 6.57; H3 -0.12 0.37 7.55; H4 -0.95 0.18 5.99; Si5 1.44 0.84 5.64; H6 1.15 2.31 5.59; C7 1.62 0.17 3.90; H8 1.72 -0.93 3.92; H9 2.51 0.57 3.39; H10 0.75 0.40 3.26; C11 3.04 0.56 6.58; H12 3.29 -0.51 6.63; H13 2.99 0.95 7.61; H14 3.88 1.07 6.07; H(l) -0.62 2.10 3.01; H(l) -0.45 -1.56 2.87; H(l) 3.98 2.43 3.27"}, "notes": ["Some of the clean face's values are from a cell of another width."], "doubts": ["Some of these results are doubtful; see the notes after them."], "notes_on_the_results": {"doubts": ["In rev-vdW-DF2 2 of 5 starts of SiH(CH3)3* on the clean face didn't stay as they were. The lowest of those became Si(CH3)3* + H*, 1.54 eV below the given state, which may be short-lived.", "On PET-MAD 35 of 112 starts of SiH(CH3)3* on the clean face broke up, so it may split as it lands. Its state is only the lowest that stayed whole."]}, "run_times": ["a search for a fragment's layers with the learned potential PET-MAD (226 atoms): 4,236 s on 16 vCPUs (AMD EPYC).", "anneals by molecular dynamics, and relaxations with a learned potential, and not DFT (170 atoms): 142 s on one shared H100.", "relaxations with a learned potential, and not DFT, 2 runs (170 to 184 atoms): 2 to 3 s each on one shared H100.", "rev-vdW-DF2 relaxation of a slab in our DFT code, 9 runs (170 to 184 atoms): 277 to 1,299 s each on 16 vCPUs (AMD EPYC, Intel Xeon).", "a run of our DFT code that needed more memory, 3 runs (170 to 184 atoms): 297 to 363 s each on 16 vCPUs (AMD EPYC).", "rev-vdW-DF2 single point on a slab in our DFT code, with a search for lower electronic states, 3 runs (170 to 184 atoms): 303 to 402 s each on 32 vCPUs (AMD EPYC).", "a search for a fragment's poses with the learned potential PET-MAD (114 atoms): 666 s on 16 vCPUs (AMD EPYC).", "a search for a fragment's poses among spectators with the learned potential PET-MAD (184 atoms): 863 s on 16 vCPUs (Intel Xeon).", "r²SCAN+rVV10 single point on a slab in our DFT code, with a search for lower electronic states, 2 runs (170 to 184 atoms): 338 to 435 s each on 16 vCPUs (AMD EPYC).", "optB88-vdW single point on a slab in our DFT code, with a search for lower electronic states, 2 runs (170 to 184 atoms): 202 to 382 s each on 16 vCPUs (AMD EPYC, Intel Xeon).", "RPBE single point on a slab in our DFT code, with a search for lower electronic states, 2 runs (170 to 184 atoms): 109 to 136 s each on 16 vCPUs (AMD EPYC).", "rev-vdW-DF2 single point on a slab in our DFT code, with a search for lower electronic states (170 atoms): 106 s on 16 vCPUs (AMD EPYC).", "rev-vdW-DF2 force constants of an adsorbate by finite differences in our DFT code, 3 runs (184 atoms): 1,094 to 1,670 s each on 16 vCPUs (AMD EPYC)."]}